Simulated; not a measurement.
{"formula": "V8N", "space_group": "P4_2/mnm", "property": "phonon spectrum", "method": {"name": "harmonic phonons by finite displacements in r²SCAN", "program": "The DFT code for the forces and phonopy 4.13 for the interpolation, with our own scripts for the force constants and sums", "known_error": "In our tests on crystals that r²SCAN makes metals without moments, the entropy at 298 K was typically 2% from the measured one and at worst 13% too low (13 crystals), the highest optical frequency at Γ, without any longitudinal shift, typically 4% and at worst 14% (14), and the zone's boundary wasn't tested."}, "notes": ["The force constants are from frozen waves at 9 distinct wavevectors, on a superlattice that is at least 11 Å across.", "The electrons are smeared by 0.15 eV, which weakens any anomaly that comes from the Fermi surface.", "The sums over the modes are given whether or not the crystal survives to each temperature, and leave out anharmonicity, thermal expansion and the electrons' part.", "The k-points can move a metal's low modes far: in our tests a denser mesh raised one by half in one metal, and made a large imaginary one real in another.", "An instability that the Fermi surface causes between the calculated wavevectors could be missed, as could a weak one to a uniform strain.", "The Debye temperature is that of a Debye spectrum with the same mean frequency, and can lie far from the usual one, which rests on the sound waves.", "The dispersion's lines are in the reciprocal axes of the conventional cell, and run from Γ up to the wave that doubles the primitive cell. A point with * is interpolated, which is least sure for the lowest branches, and can make a real mode imaginary."], "values": {"has_imaginary_modes": false, "highest_frequency_cm-1": 722, "optical_frequencies_at_gamma_cm-1": [108, 117, 131, 131, 141, 144, 144, 164, 178, 180, 180, 180, 189, 190, 190, 193, 193, 203, 203, 215, 224, 225, 238, 238, 240, 240, 241, 241, 245, 248, 262, 275, 276, 279, 279, 282, 290, 290, 292, 304, 306, 306, 308, 351, 376, 549, 549, 578, 584, 722, 722], "frequencies_at_zone_boundary_cm-1": {"M": [56, 56, 80, 80, 100, 100, 105, 105, 163, 163, 164, 164, 179, 179, 182, 182, 205, 205, 210, 210, 216, 216, 220, 220, 224, 224, 228, 228, 246, 246, 250, 250, 264, 264, 276, 276, 278, 278, 285, 285, 286, 286, 286, 286, 295, 295, 364, 364, 549, 549, 580, 580, 721, 721], "X": [58, 58, 70, 70, 125, 125, 136, 136, 144, 144, 147, 147, 163, 163, 175, 175, 200, 200, 213, 213, 215, 215, 223, 223, 223, 223, 236, 236, 245, 245, 250, 250, 265, 265, 266, 266, 280, 280, 282, 282, 288, 288, 297, 297, 303, 303, 362, 362, 548, 548, 581, 581, 721, 721], "A": [170, 170, 188, 188, 188, 188, 194, 194, 202, 202, 204, 204, 205, 205, 214, 214, 216, 216, 224, 224, 226, 226, 232, 232, 238, 238, 250, 250, 254, 254, 255, 255, 269, 269, 279, 279, 280, 280, 285, 285, 286, 286, 301, 301, 302, 302, 358, 358, 543, 543, 615, 615, 721, 721], "R": [171, 171, 179, 179, 189, 189, 193, 193, 196, 196, 205, 205, 211, 211, 213, 213, 214, 214, 218, 218, 222, 222, 234, 234, 240, 240, 248, 248, 254, 254, 256, 256, 270, 270, 277, 277, 284, 284, 290, 290, 299, 299, 299, 299, 306, 306, 357, 357, 543, 543, 615, 615, 721, 721], "Z": [174, 174, 180, 180, 180, 180, 193, 193, 195, 195, 198, 198, 201, 201, 214, 214, 214, 214, 214, 214, 221, 221, 230, 230, 246, 246, 254, 254, 254, 254, 260, 260, 268, 268, 285, 285, 289, 289, 292, 292, 297, 297, 303, 303, 306, 306, 356, 356, 542, 542, 614, 614, 722, 722]}, "dispersion_cm-1": {"(ζ, 0, 0)": {"ζ = 0": [0, 0, 0, 108, 117, 131, 131, 141, 144, 144, 164, 178, 180, 180, 180, 189, 190, 190, 193, 193, 203, 203, 215, 224, 225, 238, 238, 240, 240, 241, 241, 245, 248, 262, 275, 276, 279, 279, 282, 290, 290, 292, 304, 306, 306, 308, 351, 376, 549, 549, 578, 584, 722, 722], "ζ = 1/4*": [28, 34, 66, 89, 101, 132, 133, 135, 142, 158, 164, 167, 169, 170, 177, 178, 188, 190, 207, 209, 211, 212, 217, 222, 222, 231, 236, 236, 241, 241, 247, 255, 260, 261, 265, 273, 275, 282, 286, 288, 288, 290, 299, 302, 305, 306, 354, 372, 549, 549, 579, 583, 722, 722], "ζ = 1/2": [58, 58, 70, 70, 125, 125, 136, 136, 144, 144, 147, 147, 163, 163, 175, 175, 200, 200, 213, 213, 215, 215, 223, 223, 223, 223, 236, 236, 245, 245, 250, 250, 265, 265, 266, 266, 280, 280, 282, 282, 288, 288, 297, 297, 303, 303, 362, 362, 548, 548, 581, 581, 721, 721]}, "(ζ, ζ, 0)": {"ζ = 0": [0, 0, 0, 108, 117, 131, 131, 141, 144, 144, 164, 178, 180, 180, 180, 189, 190, 190, 193, 193, 203, 203, 215, 224, 225, 238, 238, 240, 240, 241, 241, 245, 248, 262, 275, 276, 279, 279, 282, 290, 290, 292, 304, 306, 306, 308, 351, 376, 549, 549, 578, 584, 722, 722], "ζ = 1/4*": [37, 44, 80, 94, 102, 108, 116, 133, 139, 150, 166, 175, 178, 179, 180, 183, 186, 194, 198, 208, 211, 214, 218, 223, 224, 236, 236, 238, 242, 243, 246, 255, 255, 264, 264, 272, 281, 282, 283, 285, 286, 288, 297, 299, 300, 305, 356, 369, 549, 549, 579, 582, 721, 721], "ζ = 1/2": [56, 56, 80, 80, 100, 100, 105, 105, 163, 163, 164, 164, 179, 179, 182, 182, 205, 205, 210, 210, 216, 216, 220, 220, 224, 224, 228, 228, 246, 246, 250, 250, 264, 264, 276, 276, 278, 278, 285, 285, 286, 286, 286, 286, 295, 295, 364, 364, 549, 549, 580, 580, 721, 721]}, "(0, 0, ζ)": {"ζ = 0": [0, 0, 0, 108, 117, 131, 131, 141, 144, 144, 164, 178, 180, 180, 180, 189, 190, 190, 193, 193, 203, 203, 215, 224, 225, 238, 238, 240, 240, 241, 241, 245, 248, 262, 275, 276, 279, 279, 282, 290, 290, 292, 304, 306, 306, 308, 351, 376, 549, 549, 578, 584, 722, 722], "ζ = 1/4": [86, 86, 144, 144, 146, 161, 161, 170, 170, 176, 183, 192, 192, 194, 205, 205, 205, 205, 210, 220, 220, 220, 222, 223, 235, 239, 239, 251, 256, 256, 259, 262, 262, 266, 268, 272, 272, 280, 284, 284, 289, 289, 291, 291, 294, 307, 341, 365, 546, 546, 591, 596, 721, 721], "ζ = 1/2": [174, 174, 180, 180, 180, 180, 193, 193, 195, 195, 198, 198, 201, 201, 214, 214, 214, 214, 214, 214, 221, 221, 230, 230, 246, 246, 254, 254, 254, 254, 260, 260, 268, 268, 285, 285, 289, 289, 292, 292, 297, 297, 303, 303, 306, 306, 356, 356, 542, 542, 614, 614, 722, 722]}}, "density_of_states": {"bin_width_cm-1": 40, "percent_of_modes": [0, 1, 3, 6, 16, 22, 20, 16, 3, 1, 0, 0, 0, 4, 2, 1, 0, 0, 4]}, "mean_frequency_cm-1": 273, "mean_frequency_by_element_cm-1": {"V": 234, "N": 577}, "debye_temperature_of_the_mean_frequency_K": 523, "widest_gap_cm-1": 166, "branch_groups": [{"branches": 46, "range_cm-1": [0, 310], "kinetic_energy_percent": {"V": 99}}, {"branches": 2, "range_cm-1": [341, 376], "kinetic_energy_percent": {"V": 100}}, {"branches": 2, "range_cm-1": [542, 549], "kinetic_energy_percent": {"N": 89, "V": 11}}, {"branches": 2, "range_cm-1": [578, 615], "kinetic_energy_percent": {"N": 92}}, {"branches": 2, "range_cm-1": [721, 722], "kinetic_energy_percent": {"N": 87, "V": 13}}], "zero_point_energy_meV_per_atom": 50.7, "vibrational_free_energy_meV_per_atom": {"50 K": 51, "100 K": 49, "200 K": 39, "298 K": 20, "600 K": -79, "1000 K": -267}, "vibrational_entropy_J_per_K_mol_atoms": {"50 K": 0.8, "100 K": 4.8, "200 K": 14.8, "298 K": 22.7, "600 K": 38.7, "1000 K": 51.1}, "isochoric_heat_capacity_J_per_K_mol_atoms": {"50 K": 2.4, "100 K": 10.0, "200 K": 18.3, "298 K": 21.3, "600 K": 23.9, "1000 K": 24.6}, "isochoric_specific_heat_at_298_K_J_per_g_K": 0.455, "mean_on_site_force_constant_N_per_m": {"V": 183, "N": 292}, "rms_displacement_along_one_axis_at_298_K_Å": {"V": 0.067, "N": 0.067}, "rms_displacement_along_one_axis_at_0_K_Å": {"V": 0.04, "N": 0.05}, "rms_displacement_by_axis_at_298_K_Å": {"V": {"c": 0.066, "perpendicular to c": 0.067}, "N": {"c": 0.064, "perpendicular to c": 0.068}}}, "structure": {"cell": {"a": 8.678, "c": 2.959}, "sites": [["V", "4f", 0.1569, 0.1569, 0], ["V", "4f", 0.3877, 0.3877, 0], ["V", "8i", 0.1149, 0.6268, 0], ["N", "2a", 0, 0, 0]], "relaxed_in": "r²SCAN", "starting_structure": "a calculated one from the Materials Project"}, "ground_state": {"method": "r²SCAN", "program": "dft", "energy_above_hull_meV_per_atom": 0, "magnetic_order": "none"}, "notes_on_the_results": {"notes": ["The zone's boundary is listed only where a wave doubles the cell. The softest mode there has 96% of its kinetic energy on V, and moves the atoms mostly along c."]}, "run_times": {"this_property": ["r²SCAN single point (18 atoms, 384 k-points): 42 s on 4 vCPUs (AMD EPYC).", "r²SCAN single point, 55 runs: from 51 s (18 atoms, 384 k-points) to 12 min (72 atoms, 96 k-points) on 16 vCPUs, summing to 4.5 h.", "phonopy, phonon spectrum and thermal properties from given force constants (18 atoms): 2 s on 4 vCPUs (AMD EPYC).", "phonopy, phonon density of states from given force constants (18 atoms): 2 s on 4 vCPUs (AMD EPYC).", "phonopy, phonon dispersion from given force constants (18 atoms): 2 s on 4 vCPUs (AMD EPYC).", "Together these used 72 vCPU-hours."]}}